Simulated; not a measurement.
{"material": "amorphous Ta₄₂Te₅₈ oxide", "nominal_atomic_percent": {"O": 68.85, "Ta": 13.08, "Te": 18.07}, "how_its_cells_were_made": "The learned potential PET-MAD-S 1.6 cooled 6 melts of about 100 atoms (starting temperature 3600 to 4400 K) at 78 to 96 K/ps, with its pressure corrected to DFT's, to 45% of their starting temperature, and then to 300 K in a few ps. VASP, in r²SCAN+rVV10 without spin, then relaxed each glass's atoms and volume at 0 K. Springs kept the hot anions from pairing. So fast a quench leaves more disorder than a real glass has, and the composition may really crystallise or unmix.", "cell": "Number 6 of 6. One cell's values scatter about the glass's.", "atoms_in_the_cell": {"O": 66, "Ta": 12, "Te": 18}, "structure": {"method": "A learned potential's quench, last relaxed in r²SCAN+rVV10 by our DFT code.", "cubic_cell_side_angstrom": 11.541, "positions_angstrom": {"O": [[5.45, 8.02, 3.9], [3.16, 2.31, 3.31], [6.76, 8.0, 6.21], [7.22, 7.83, 11.01], [11.23, 9.42, 10.97], [6.96, 2.97, 11.46], [11.11, 11.54, 0.95], [3.79, 6.85, 6.8], [1.37, 3.05, 0.05], [2.32, 5.81, 8.94], [5.37, 8.83, 9.16], [0.92, 7.15, 2.93], [2.17, 1.92, 6.24], [2.02, 5.49, 5.09], [3.95, 10.96, 10.05], [6.43, 3.8, 4.86], [1.66, 4.54, 2.47], [3.76, 4.24, 6.97], [9.45, 8.23, 6.36], [1.49, 0.53, 10.37], [3.76, 7.01, 2.18], [2.07, 8.15, 10.44], [4.51, 9.51, 6.25], [9.86, 2.97, 6.34], [6.64, 3.88, 2.47], [8.46, 8.04, 3.58], [6.54, 0.67, 10.17], [0.22, 4.06, 9.69], [7.48, 1.39, 6.17], [0.01, 0.61, 5.68], [2.9, 2.65, 8.89], [4.66, 2.17, 5.33], [8.7, 11.28, 2.61], [7.78, 6.61, 8.04], [1.26, 7.2, 6.91], [0.83, 4.21, 7.05], [6.53, 8.95, 1.74], [2.19, 5.6, 0.06], [8.86, 2.94, 3.86], [6.28, 11.0, 7.81], [4.44, 3.5, 1.47], [2.55, 9.39, 2.22], [3.83, 0.43, 7.52], [8.28, 5.78, 5.31], [10.82, 3.17, 2.0], [2.75, 0.81, 1.16], [8.55, 10.51, 11.34], [9.15, 1.49, 11.24], [4.14, 4.87, 3.77], [4.44, 10.66, 1.25], [4.57, 8.36, 0.22], [2.2, 0.01, 3.96], [0.23, 1.83, 8.2], [11.17, 9.79, 3.03], [5.65, 2.27, 8.08], [7.54, 6.15, 1.58], [2.71, 9.45, 7.92], [11.19, 6.63, 10.61], [2.81, 7.87, 4.42], [4.61, 10.31, 3.65], [1.21, 9.5, 5.34], [9.95, 5.53, 3.29], [9.61, 8.39, 9.14], [7.61, 4.17, 7.16], [0.51, 3.05, 4.5], [5.42, 1.35, 2.86]], "Ta": [[2.59, 5.97, 3.4], [1.28, 8.88, 3.45], [8.02, 3.05, 5.63], [3.97, 2.35, 7.03], [4.54, 8.75, 2.24], [5.03, 3.22, 3.58], [1.32, 2.33, 9.69], [4.36, 10.36, 8.25], [2.68, 8.27, 6.37], [3.85, 0.38, 2.75], [2.26, 5.44, 7.02], [0.12, 2.58, 6.37]], "Te": [[1.77, 11.5, 5.82], [8.26, 8.47, 7.8], [2.61, 10.89, 11.47], [6.79, 5.83, 6.57], [7.1, 1.1, 8.24], [10.2, 11.19, 10.83], [0.01, 8.13, 9.59], [5.93, 4.35, 0.78], [10.46, 0.04, 2.8], [9.61, 7.04, 4.63], [3.18, 6.68, 10.38], [6.01, 9.29, 10.92], [0.42, 4.78, 11.42], [6.02, 9.39, 5.04], [9.2, 4.06, 2.38], [8.1, 7.87, 1.35], [1.22, 2.72, 2.76], [7.41, 1.05, 0.26]]}}, "density": {"method": "The volume that VASP's r²SCAN+rVV10 gave after the learned potential's quench.", "known_error": "It was 4% from the measured density (root mean square) in 45 oxide glasses and dense films.", "g_per_cm3": 5.97}, "thermal_conductivity": {"method": "Calculated by the harmonic theory of Allen and Feldman, in r²SCAN+rVV10 without spin, by our plane-wave PAW DFT code. That relaxed the cell's atoms again at its volume, to 0.003 eV/Å, and found its force constants by perturbation theory, at 500 eV and Γ. They were interpolated to 4×4×4 wavevectors, with the long-ranged forces of the Born charges. A mode's diffusivity sums its couplings to the others by the heat flux, and we gave that sum's delta function a Gaussian's standard deviation of 1.1 meV, which is four spacings of the lower half of the modes. The modes have Bose–Einstein statistics, and the structure is frozen at every temperature. Anharmonicity, the long free paths of sound waves, any electrons' heat and a film's interfaces are left out.", "known_error": "It usually reads low, and it failed its check on films. For about 55 bulk oxide glasses at room temperature, it gave a median 0.8 of the measured value, and 0.65 to 1.1 for eight in ten. About a quarter of those were measured as diffusivities, which we multiplied by our own heat capacities. For 19 oxide and nitride films the median was 0.8 too, but that range was 0.5 to 1.6, and it predicted the changes between one laboratory's films no better than assuming none. In–Zn and In–Ga–Zn oxides read 0.45 to 0.75, and no oxide of Hf or Zr could be checked. Other temperatures are nearly unchecked, and the cold values can be much lower still, as Si₃N₄'s was at 100 K.", "at_300_k_w_per_m_k": 0.487, "along_x_y_and_z_at_300_k_w_per_m_k": [0.428, 0.541, 0.493], "by_temperature_w_per_m_k": {"100 K": 0.263, "150 K": 0.347, "200 K": 0.408, "250 K": 0.454, "300 K": 0.487, "400 K": 0.531, "500 K": 0.556, "600 K": 0.571}}, "dielectric_response": {"method": "Perturbation theory in r²SCAN+rVV10 by our DFT code, on a shifted 2×2×2 mesh, with the ions' part from the harmonic modes at Γ. One soft mode can dominate that part in a cell.", "known_error": "These weren't themselves checked against measurements. In 356 oxide cells both constants were a median 2% above those of a method in VASP, whose static constant erred by about 25% against measured oxides. That one was 1.6 to 1.8 times too high for five of nine films with much La or Zr, and only 0.4 to 0.6 of the four highest measured constants, those of Nb₂O₅, SrTa₂O₆, LaLuO₃ and a bismuth borate.", "electronic_dielectric_constant": 4.13, "static_dielectric_constant": 16.5, "mean_born_charges_e": {"O": -2.25, "Ta": 6.12, "Te": 4.15}}, "run_times": ["r²SCAN+rVV10 relaxation, perturbation theory with a field and Allen–Feldman sums in our DFT code (96 atoms): 714 s on 16 vCPUs (AMD EPYC)."]}